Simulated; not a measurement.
{"formula": "Fe6Zn2Al", "space_group": "C2/m", "property": "orbital make-up of the electronic states", "method": {"name": "r²SCAN, with Löwdin's projections of the states", "program": "our DFT code", "known_error": "In our tests on 61 crystals, our DFT code and VASP agreed within 0.05 eV on a centre and 1 point on a share nine times in ten, but another choice of orbitals often changes a share by 10 to 60% of itself, and typically moves a centre by 0.1 eV, or by 0.3 for an early metal's d and 0.7 for a metal's p."}, "notes": ["Our DFT code projects the states on free atoms' orbitals, made orthogonal by Löwdin's method, and our own script averages over energy, so counts and shares are approximate.", "A shell's centre is the mean energy of the middle 80% of its filled states, over all its element's atoms, and its marks are the means around their 10% and 90% points. Its count includes its share of the bonds, so a formally empty shell has one too.", "In our tests against measurement (in arXiv:1505.05245 and arXiv:2007.11150), r²SCAN put the d states of Zn and Cd 1.6 to 3.2 eV too high.", "Energies are from the Fermi level, and states are counted down to −12 eV, or −17 for Zn 3d and Al 3p. A shell may have gaps between its marks, so its centre is a mean and needn't be a level. Weight in a distant band can pull a mark far out, and the centre too.", "Densities of states are of both spins, and are converged to about 5%, except beside narrow peaks and in dips. Those at the Fermi level are averaged over about 0.1 eV, so beside a steep edge they take in its tail.", "The rest of the states lies in shells that aren't named, such as most elements' outer s, or in no orbital, as between the atoms. Most metals' empty p shells aren't projected on, so their neighbours' counts and shares take in part of that weight.", "The remaining notes are on the crystal's structure and ground state.", "r²SCAN puts the magnetic metals Cr, Fe and Co too low in energy beside many of their compounds, so one that has been made can seem unstable, most of all where that element is among its competing phases.", "r²SCAN can give a metal moments that are too large, or that the real one lacks, and can choose the wrong order."], "structure": {"cell": {"a": 4.473, "b": 13.023, "c": 4.306, "beta": 117.37}, "sites": [["Fe", "4i", 0.3525, 0, 0.1752], ["Fe", "8j", 0.1586, 0.3325, 0.3336], ["Zn", "4g", 0, 0.1627, 0], ["Al", "2c", 0, 0, 0.5]], "relaxed_in": "r²SCAN", "starting_structure": "a calculated one from the Alexandria database"}, "values": {"filled_shells": {"Fe 3d": {"electrons_per_atom": 6.8, "centre_eV": -2.42, "lower_mark_eV": -4.3, "upper_mark_eV": -0.7}, "Zn 3d": {"electrons_per_atom": 9.9, "centre_eV": -7.38, "lower_mark_eV": -7.6, "upper_mark_eV": -6.9}, "Al 3p": {"electrons_per_atom": 2.9, "centre_eV": -3.73, "lower_mark_eV": -7.1, "upper_mark_eV": -0.9}}, "states_at_the_fermi_level_per_eV_per_atom": 0.52, "mean_states_per_eV_per_atom_in_ranges_from_the_fermi_level": {"−1.5 to 0 eV": 1.03, "−0.3 to 0 eV": 0.68, "0 to 0.3 eV": 0.41, "0 to 1.5 eV": 0.5}, "shares_at_the_fermi_level_percent": {"Fe 3d": 72, "Al 3p": 7, "Zn 3d": 1, "the rest": 21}, "states_at_the_fermi_level_per_eV_per_atom_of_its_element": {"Fe 3d": 0.56, "Zn 3d": 0.021, "Al 3p": 0.32}}, "ground_state": {"method": "r²SCAN", "program": "our DFT code", "energy_above_hull_meV_per_atom": 99, "magnetic_order": "ferromagnetic"}, "notes_on_the_results": {"notes": ["Within 1.5 eV of the Fermi level the density of states, per eV and atom and averaged over about 0.1 eV, is highest (1.72) at −1.30 eV. Within 1.5 eV of the Fermi level it is lowest (0.33) at +0.40 eV."]}, "run_times": {"this_property": ["Our DFT code, r²SCAN single point with density of states (9 atoms, 9×9×9 k-mesh, 17×17×17 k-mesh for the density of states, spin-polarised): 2.0 min on 16 vCPUs (AMD EPYC)."]}}